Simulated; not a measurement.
{"formula": "CaLaNS", "space_group": "R3m", "property": "dielectric response", "method": {"name": "r²SCAN perturbation theory, at 0 K", "program": "dft", "known_error": "In our tests against measurements, in r²SCAN, electronic permittivities of main-group and closed-shell compounds were typically 4% too high (65 crystals), and static ones from 20 to 40 were 16% off (20, mostly measured at room temperature)."}, "notes": ["The indices and the reflectance, at normal incidence, hold well below the gap and above the vibrations, and the polarisability is by Clausius and Mossotti's relation. A single permittivity is a mean over directions, and the single index and the reflectance follow from the mean electronic permittivity. The principal indices are listed lowest first, and the birefringence is their spread.", "Tensors have x along a and y in the plane of a and b, and a Born tensor is that of the atom at its site's listed position, with a row for each direction of the field.", "The listed frequencies are harmonic, at Γ and transverse, with each degenerate set given once. Stability away from Γ wasn't calculated.", "The static permittivity is for a cell that keeps its shape, so it leaves out any part from a piezoelectric strain.", "The remaining notes are on the crystal's structure and ground state.", "The gap in r²SCAN is typically 20 to 30% too narrow, by our tests."], "caution": "Some of these results are doubtful; see the notes after them.", "values": {"static_permittivity": 21.9, "electronic_permittivity": 6.18, "ionic_permittivity": 15.8, "refractive_index": 2.49, "principal_refractive_indices": [2.407, 2.526, 2.526], "birefringence": 0.118, "reflectance_below_the_gap": 0.182, "electronic_polarisability_Å3_per_formula_unit": 12.6, "static_permittivity_tensor": [[25.4, 0, 0], [0, 25.4, 0], [0, 0, 15.1]], "electronic_permittivity_tensor": [[6.38, 0, 0], [0, 6.38, 0], [0, 0, 5.79]], "born_charges_e": [{"site": "Ca", "mean": 2.35, "tensor": [[2.2, 0, 0], [0, 2.2, 0], [0, 0, 2.66]]}, {"site": "La", "mean": 3.84, "tensor": [[4.23, 0, 0], [0, 4.23, 0], [0, 0, 3.06]]}, {"site": "N", "mean": -3.66, "tensor": [[-4.01, 0, 0], [0, -4.01, 0], [0, 0, -2.94]]}, {"site": "S", "mean": -2.54, "tensor": [[-2.42, 0, 0], [0, -2.42, 0], [0, 0, -2.77]]}], "infrared_active_frequencies_cm-1": [113, 206, 230, 256, 262, 399], "permittivity_that_each_adds": [0.2, 8.46, 1.74, 4.0, 1.02, 0.35], "other_optical_frequencies_cm-1": [], "highest_polar_longitudinal_frequency_cm-1": 469}, "structure": {"cell": {"a": 3.855, "c": 19.351}, "sites": [["Ca", "3a", 0, 0, 0], ["La", "3a", 0, 0, 0.4754], ["N", "3a", 0, 0, 0.7494], ["S", "3a", 0, 0, 0.2471]], "relaxed_in": "r²SCAN", "starting_structure": "a calculated one from the Alexandria database"}, "ground_state": {"method": "r²SCAN", "program": "dft", "energy_above_hull_meV_per_atom": 65, "magnetic_order": "none"}, "notes_on_the_results": {"notes": ["The k-mesh may be coarse for the vibrations. It wasn't refined further, since a small error in their forces would change the static permittivity by under 4%.", "Of the 15.8 that the ions add to the mean permittivity, 8.46 comes from the vibration at 206 cm⁻¹ (kinetic energy 55% S, 29% Ca and 13% N), 4.00 from that at 256 cm⁻¹ (81% N and 15% S) and 1.74 from that at 230 cm⁻¹ (65% S and 27% La). The lowest vibration that adds 0.1 or more is at 113 cm⁻¹ (52% Ca, 32% La and 16% S), and adds 0.20. The polar vibrations' mean frequency, weighted by what each adds and taken over inverse squares, is 220 cm⁻¹.", "The lowest optical vibration's kinetic energy is 52% Ca, 32% La and 16% S, and the highest one's 82% N and 15% S."]}, "run_times": {"this_property": ["r²SCAN DFPT Γ-point phonons, permittivity and Born charges with their ground state (4 atoms, 196 k-points, further k-points of its own for the field's response): 31 s on 4 vCPUs (Intel Xeon)."]}}